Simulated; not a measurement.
{"formula": "BaCa2Pd9", "space_group": "R-3m", "property": "optical response and colour of a metal", "method": {"name": "r²SCAN", "program": "dft", "known_error": "In our tests on 21 metals, its reflectance near 633 nm missed the measured one by 4 percentage points in the median, but by 19 to 28 in copper, TiN and AuAl₂, and in an earlier test by 38 in VN."}, "notes": ["The spectrum is that of independent particles, without local fields or spin–orbit coupling. The free electrons' damping isn't calculated, but taken as 0.1 eV. The transitions between bands are smeared by 0.1 eV, and their lifetimes, which would smooth peaks and dips, are left out.", "A reflectance is a flat surface's at normal incidence, and the colour is that of its mirror reflection in daylight. They and ε are means over polarisations. The film is free-standing and has that mean ε, and the sunlight is AM1.5G. The sphere is far smaller than the wavelength, and a value for a range is a mean over photon energy.", "The lowest plasmon is taken as the first energy at which ε₁ rises through zero with an ε₂ under 2, or under 5 if that zero is sharp. The strongest peak of energy loss can lie far higher. Over 8 eV ε₁ often grazes zero, so the plasmon can be many eV wide, and another zero could have counted. Its energy hasn't been tested against measurement."], "structure": {"cell": {"a": 5.442, "c": 26.607}, "sites": [["Ba", "3a", 0, 0, 0], ["Ca", "6c", 0, 0, 0.1412], ["Pd", "3b", 0, 0, 0.5], ["Pd", "6c", 0, 0, 0.3325], ["Pd", "18h", 0.1654, 0.8346, 0.2476]], "relaxed_in": "r²SCAN", "starting_structure": "a calculated one from the Alexandria database"}, "values": {"unscreened_plasma_energy_of_free_electrons_eV": 2.89, "least_unscreened_plasma_energy_over_polarisations_eV": 2.16, "polarisation_of_plasmon_and_onset": "across c", "lowest_plasmon_eV": 8.59, "interband_onset_eV": null, "reflectance_percent": {"450 nm": 50, "550 nm": 57, "633 nm": 58, "650 nm": 57}, "permittivity_at_633_nm": {"ε1": -3.5, "ε2": 22}, "interband_ε2": {"0.5 eV": 56, "0.75 eV": 40, "1 eV": 37, "1.25 eV": 31, "1.5 eV": 23, "2 eV": 21, "3 eV": 10, "5 eV": 5.1}, "plasmonic_quality_−ε1/ε2_at_633_nm": 0.16, "colour_CIELAB": {"L*": 80, "a*": -1, "b*": 6, "C*": 6}, "sunlight_absorbed_by_an_opaque_piece_percent": 41, "daylight_through_a_10_nm_film_percent": 25, "width_of_hyperbolic_range_eV": 0.0, "absorption_of_a_small_sphere_in_water_um2_per_um3": {"400 to 700 nm": 19, "700 to 1350 nm": 5.5}, "mean_interband_ε2_from_800_to_2500_nm": 35}, "ground_state": {"method": "r²SCAN", "program": "dft", "energy_above_hull_meV_per_atom": 0, "magnetic_order": "none"}, "notes_on_the_results": {"notes": ["The free electrons' plasma energy is 2.89 eV (3.2 across c and 2.2 along c). The plasmon is given for light polarised across c, where the crystal conducts best. That polarisation's ε₁ first rises through zero at 1.58 eV, but with an ε₂ of 19 that is too damped to count as a plasmon. The lowest zero that is sharp, or has little loss, is the plasmon at 8.59 eV.", "For light polarised across c, the ε₂ of the transitions between bands is already over 1 at 0.3 eV, the lowest energy that is looked at, so no onset is given. A clear window, in which it stays under 1 just above the plasmon, is looked for only where the plasmon lies under 5 eV.", "At 633 nm, depending on the polarisation, it reflects 55% across c and 63% along c, a contrast of 7 points by the unrounded values.", "The absorption of a small sphere of it in water has no strong, clear peak between 0.5 and 5 eV, but rises to 96 μm² per μm³ by 5 eV. The sphere's plasmon needs ε₁ near −3.5 and a small ε₂.", "From 0.71 eV to 1.26 eV, ε₁ is negative for one polarisation and positive for another, and that is the widest of several such stretches. But to count as hyperbolic it has to be larger in size than ε₂ in both, and no such range is 0.05 eV wide. Within that stretch it comes nearest at 1.13 eV, where ε is −9.1 + 31i across c and 14 + 46i along c."]}, "run_times": {"this_property": ["r²SCAN single point with independent-particle optics (12 atoms, 256 k-points, 224 bands, k·p interpolation between the k-points): 3.0 min on 4 vCPUs (AMD EPYC)."]}}